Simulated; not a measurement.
{"reaction": "Mn(MeCp)(CO)3 + H2O → Mn(OH)(CO)3 + MeCpH", "what": "Exchange of MeCp in tricarbonyl(methylcyclopentadienyl)manganese with H2O, in the gas", "ligands": {"MeCp": "methylcyclopentadienyl", "CO": "carbonyl", "OH": "hydroxo"}, "about": "Each species is calculated as one uncharged molecule in vacuum, in its lowest form found, whatever its form in a real solid, liquid or vapour. Molecules are chosen to fill series, and some have never been made.", "series": ["Exchange of MeCp in Mn(MeCp)(CO)3 with a co-reactant, in the gas"], "method": {"program": "The DFT code, in Gaussian basis sets, with all electrons and scalar relativity (X2C).", "structures": "Shapes, conformers and spins were searched with the learned potential OrbMol-v2. The lowest few of each spin were then relaxed in PBE0-D3(BJ), which also gave the harmonic vibrations. That used x2c-TZVPPall on C and H, and the energies' basis on other atoms.", "energies": "Single points on those structures, each with a search for lower electronic states, in x2c-TZVPPall (quadruple zeta from K on) with added diffuse functions, and with no counterpoise correction. Open shells are unrestricted, and so is a singlet where that lowers it. Each species has the spin that is lowest in ωB97M-V, which is the main method. ωB97M(2) is a double hybrid. Its second-order term can fail badly for a partly filled d shell, above all in the first row.", "CCSD(T)": "On restricted Hartree–Fock orbitals, in x2c-TZVPPall, plus MP2's change on going to x2c-QZVPPall with added diffuse functions. Hf to Hg instead have cc-pwCVTZ-PP and cc-pwCVQZ-PP, with core potentials. The valence is correlated, with any shells just under it, and the rest is frozen. It isn't extrapolated to a complete basis.", "thermal_terms": "An ideal gas at 1 bar, of rigid rotors with PBE0-D3(BJ)'s unscaled harmonic vibrations. The entropy of modes under about 100 cm⁻¹ is damped by Grimme's formula. Only one conformer counts, so entropies and free energies of floppy molecules are rough. All the methods share these terms, and the spin–orbit shift.", "charges_and_bond_orders": "Intrinsic charges and spin populations come from the DFT code's own form of intrinsic atomic orbitals, and bond orders are Wiberg–Mayer indices in similar orbitals.", "spin_orbit_coupling": "Only degenerate radicals' first-order lowering is counted, from their PBE0 orbitals, or for a free atom from the DFT code's built-in PBE atom."}, "check_against_measurements": "This reaction counts as unchecked, as the check had too few cases like it. On 30 measured exchange enthalpies (nearly all the mean, per ligand, of replacing all of a centre's halides, methyls or hydrides with HF or water), ωB97M-V is off by a mean of 5 kJ/mol (11%), and passes the marks that were set beforehand.", "check_of_the_search": "Of 139 random reactions that were searched again, with 2.5 times the effort and other random starts, 0 of 263 species and 2 of 32 saddles came out over 4 kJ/mol lower. The largest fall in a barrier was 41 kJ/mol (13%). The reaction enthalpies moved by a mean of 0.1 kJ/mol (0.04%). That leaves out 1 whose repeat hadn't ended.", "doubts": ["Some of these results are doubtful; see the notes after them."], "products_less_reactants": {"enthalpy_at_298_K_kJ_per_mol": {"ωB97M-V": 202.6, "PBE0-D3(BJ)": 202.9, "r²SCAN-D4": 196.0, "ωB97M(2)": 272.0, "CCSD(T)": 222.9}, "agreement": "The 5 values agree on its sign. They span 76 kJ/mol, or 38% of ωB97M-V's.", "its_parts_kJ_per_mol": {"ωB97M-V electronic energy": 208.6, "spin–orbit shift": 0.0, "PBE0-D3(BJ) zero-point energy": -5.5, "heating to 298 K": -0.5}, "PBE0-D3(BJ)_entropy_at_298_K_J_per_mol_K": 61, "ωB97M-V_Gibbs_energy_at_1_bar_kJ_per_mol": {"298 K": 184, "500 K": 172, "700 K": 161}, "D3(BJ)_dispersion's_part_of_PBE0's_value_kJ_per_mol": 12.7}, "barrier": {"path": "One step, in the reactant's spin, in which one molecule of the co-reactant binds to the centre, and passes a hydrogen to the leaving ligand's donor atom. No other mechanism was searched, and one may be faster. Any complex of the two reactants isn't calculated here. Where a Lewis acid meets a base such as NH3 or H2O, the barrier from their complex can be higher by 100 kJ/mol or more.", "search": "It's the lowest found in 16 tries with the learned potential OrbMol-v2, refined in PBE0-D3(BJ). Only the potential's own saddle, which lies close by, was followed downhill to both sides.", "check_against_measurements": "This kind of step is unchecked, as the check had no such case. A check on 9 measured activation energies (of β-hydride elimination from alkyls of B, Al and Ga, and of the decay of SiH4, Si2H6 and GeH4) missed its marks, as only 5 gave a saddle in PBE0. With ωB97M-V added for such saddles, 9 of the same cases give one, and ωB97M-V is off by a mean of 10 kJ/mol (6.3%), and most on Si2H6, whose saddle lies under its products. Its changes between like molecules are 83% off, and too few are clear for a verdict.", "notes": ["In enthalpy the saddle lies below the separate products, so parting those takes more than this barrier."], "from_the_separate_reactants_to_the_saddle_without_tunnelling": {"enthalpy_at_298_K_kJ_per_mol": {"ωB97M-V": 200.3, "PBE0-D3(BJ)": 186.4, "r²SCAN-D4": 173.3, "ωB97M(2)": 248.9, "CCSD(T)": 216.9}, "agreement": "The 5 values agree on its sign. They span 76 kJ/mol, or 38% of ωB97M-V's.", "its_parts_kJ_per_mol": {"ωB97M-V electronic energy": 211.1, "spin–orbit shift": 0.0, "PBE0-D3(BJ) zero-point energy": -7.4, "heating to 298 K": -3.4}, "PBE0-D3(BJ)_entropy_at_298_K_J_per_mol_K": -139, "ωB97M-V_Gibbs_energy_at_1_bar_kJ_per_mol": {"298 K": 242, "500 K": 272, "700 K": 301}, "D3(BJ)_dispersion's_part_of_PBE0's_value_kJ_per_mol": -15.3}, "saddle_in_PBE0-D3(BJ)": {"imaginary_wavenumber_cm⁻¹": 772, "breaking": [{"bond": "O–H", "length_Å": 1.378, "order": 0.29}, {"bond": "Mn–C", "length_Å": 3.229, "order": 0.03}], "forming": [{"bond": "C–H", "length_Å": 1.25, "order": 0.52}, {"bond": "Mn–O", "length_Å": 1.926, "order": 0.42}], "moving_hydrogen's_intrinsic_charge_e": 0.29, "centre's_intrinsic_charge_e": 0.67, "atoms_Å": "Mn 0.000 0.000 0.000; C 3.062 -0.627 -0.812; C 2.003 -0.703 -1.805; C 1.677 -1.912 -2.600; C 1.355 0.520 -1.833; C 2.049 1.429 -0.935; C 3.095 0.759 -0.373; H 3.954 -1.239 -0.894; H 2.511 -2.177 -3.256; H 0.791 -1.762 -3.215; H 1.500 -2.768 -1.944; H 0.626 0.806 -2.578; H 1.792 2.466 -0.777; H 3.783 1.159 0.359; C -1.251 -1.005 -0.723; O -2.037 -1.682 -1.204; C -0.839 1.462 -0.590; O -1.384 2.402 -0.948; C -0.925 0.091 1.512; O -1.534 0.144 2.478; O 1.177 -1.324 0.756; H 2.378 -1.119 0.111; H 1.145 -1.487 1.698"}}, "rates": {"method": "Transition-state theory for this one path, with no tunnelling or recrossing, for a free precursor molecule in 100 Pa of the co-reactant. It's capped where the step or its reverse would outrun the collisions of hard spheres 5 Å across. Where the two bind by over about 90 kJ/mol, most of the precursor can be held as their complex, and reacts more slowly than this. It's the forward rate alone, in the high-pressure limit, so a small molecule at a reactor's pressure can be far slower, and a surface far faster. The rates aren't checked against measurements, and an error of 10 kJ/mol changes one 8-fold at 300 °C. The methods share their entropies, whose error can be tenfold too, and isn't in the spread.", "200 °C": {"log10_of_the_rate_per_s": {"ωB97M-V": -19.5, "PBE0-D3(BJ)": -18.0, "r²SCAN-D4": -16.6, "ωB97M(2)": -24.9, "CCSD(T)": -21.4}, "spread_across_methods_in_powers_of_ten": 8.3, "in_ωB97M-V": {"set_by": "the saddle", "ΔH_kJ_per_mol": 201, "log10_of_the_prefactor_of_exp(−ΔH/RT)_per_s": 2.6}}, "300 °C": {"log10_of_the_rate_per_s": {"ωB97M-V": -15.7, "PBE0-D3(BJ)": -14.4, "r²SCAN-D4": -13.2, "ωB97M(2)": -20.1, "CCSD(T)": -17.2}, "spread_across_methods_in_powers_of_ten": 6.9, "in_ωB97M-V": {"set_by": "the saddle", "ΔH_kJ_per_mol": 202, "log10_of_the_prefactor_of_exp(−ΔH/RT)_per_s": 2.7}}, "400 °C": {"log10_of_the_rate_per_s": {"ωB97M-V": -12.9, "PBE0-D3(BJ)": -11.8, "r²SCAN-D4": -10.8, "ωB97M(2)": -16.7, "CCSD(T)": -14.2}, "spread_across_methods_in_powers_of_ten": 5.9, "in_ωB97M-V": {"set_by": "the saddle", "ΔH_kJ_per_mol": 203, "log10_of_the_prefactor_of_exp(−ΔH/RT)_per_s": 2.8}}}, "species": [{"species": "Mn(MeCp)(CO)3", "name": "tricarbonyl(methylcyclopentadienyl)manganese", "formula": "C9H7MnO3", "spin": "singlet", "spins_tried": ["singlet", "triplet", "quintet"], "starts_relaxed": {"by the learned potential": 36, "by DFT, until clearly higher": 5}, "in_PBE0-D3(BJ)": {"bonds_to_the_centre": [{"ligand": "MeCp", "count": 1, "binds": "by 5 of its 5 possible donor atoms", "distances_Å": {"Mn–C": [2.124, 2.125, 2.13, 2.132, 2.151]}, "sum_of_those_bonds'_orders": 1.24, "ligand's_intrinsic_charge_e": -0.24}, {"ligand": "CO", "count": 3, "distances_Å": {"Mn–C": 1.776}, "bond_order": 1.0, "relaxed_force_constant_N_per_m": 333, "ligand's_intrinsic_charge_e": -0.11}], "angles_degrees": {"C–Mn–C": [92, 93], "C–Mn–MeCp": [123, 124]}, "centre's_charge_e": {"intrinsic": 0.56, "Bader": 0.94}, "dipole_moment_D": 3.77, "highest_filled_level_eV": -6.8, "orbital_gap_eV": 6.32, "zero_point_energy_kJ_per_mol": 368.0, "entropy_at_298_K_J_per_mol_K": 459, "strongest_harmonic_infrared_bands_[cm⁻¹,km/mol]": [[572, 46], [678, 149], [713, 107], [2060, 1980], [2126, 819]], "atoms_Å": "Mn 0.000 0.000 0.000; C 2.007 -0.709 -0.084; C 1.412 -0.894 -1.355; C 1.289 -2.184 -2.090; C 1.019 0.386 -1.832; C 1.392 1.354 -0.861; C 2.000 0.683 0.219; H 2.407 -1.493 0.540; H 2.172 -2.341 -2.714; H 0.415 -2.191 -2.741; H 1.210 -3.026 -1.403; H 0.536 0.583 -2.776; H 1.223 2.418 -0.930; H 2.384 1.140 1.117; C -1.162 -1.287 -0.382; O -1.888 -2.129 -0.656; C -1.268 1.243 -0.055; O -2.065 2.063 -0.112; C -0.198 -0.240 1.749; O -0.286 -0.398 2.879"}}, {"species": "H2O", "name": "water", "formula": "H2O", "smiles": "O", "spin": "singlet"}, {"species": "Mn(OH)(CO)3", "name": "tricarbonyl(hydroxo)manganese", "formula": "C3HMnO4", "spin": "singlet", "spins_tried": ["singlet", "triplet", "quintet"], "starts_relaxed": {"by the learned potential": 78, "by DFT, until clearly higher": 7}, "in_PBE0-D3(BJ)": {"bonds_to_the_centre": [{"ligand": "OH", "count": 1, "distances_Å": {"Mn–O": 1.713}, "bond_order": 0.76, "relaxed_force_constant_N_per_m": 428, "ligand's_intrinsic_charge_e": -0.46}, {"ligand": "CO", "count": 3, "distances_Å": {"Mn–C": 1.776}, "bond_order": 1.03, "relaxed_force_constant_N_per_m": 226, "ligand's_intrinsic_charge_e": -0.09}], "angles_degrees": {"C–Mn–C": [89], "C–Mn–O": [124, 127]}, "centre's_charge_e": {"intrinsic": 0.71, "Bader": 1.18}, "dipole_moment_D": 2.07, "highest_filled_level_eV": -7.54, "orbital_gap_eV": 5.33, "zero_point_energy_kJ_per_mol": 102.5, "entropy_at_298_K_J_per_mol_K": 396, "strongest_harmonic_infrared_bands_[cm⁻¹,km/mol]": [[333, 103], [670, 143], [2076, 2191], [2154, 367], [3958, 235]], "atoms_Å": "Mn 0.000 0.000 0.000; O -0.588 0.594 1.494; H -0.862 0.849 2.372; C 0.970 0.880 -1.199; O 1.597 1.476 -1.945; C 1.120 -1.365 -0.138; O 1.842 -2.248 -0.194; C -0.956 -0.687 -1.330; O -1.602 -1.127 -2.162"}}, {"species": "MeCpH", "name": "1-methylcyclopentadiene", "formula": "C6H8", "smiles": "CC1=CC=CC1", "spin": "singlet"}], "notes_on_the_results": {"doubts": ["The reaction energy by ωB97M(2) lies 69 kJ/mol outside the range of ωB97M-V, PBE0-D3(BJ) and r²SCAN-D4. Either side may be wrong, as where one determinant describes a species badly.", "The barrier by ωB97M(2) lies 49 kJ/mol outside the range of ωB97M-V, PBE0-D3(BJ) and r²SCAN-D4. Either side may be wrong, as where one determinant describes a species badly.", "CCSD(T) is unsure for Mn(OH)(CO)3, whose T1 diagnostic is 0.045."]}, "run_times": ["search over shapes, conformers and spins, with the learned potential OrbMol-v2, 4 runs (3 to 20 atoms): 13 to 165 s each on 4 vCPUs (AMD EPYC).", "PBE0-D3(BJ) relaxations and vibrations, in the DFT code (20 atoms): 1,355 s on 8 vCPUs (AMD EPYC).", "single points in four functionals, with PBE0's charges and bond orders, in the DFT code (20 atoms): 309 s on 8 vCPUs (AMD EPYC).", "PBE0-D3(BJ) relaxations and vibrations, in the DFT code, 3 runs (3 to 14 atoms): 7 to 1,886 s each on 4 vCPUs (AMD EPYC).", "single points in four functionals, with PBE0's charges and bond orders, in the DFT code, 3 runs (3 to 14 atoms): 13 to 379 s each on 4 vCPUs (AMD EPYC).", "CCSD(T) in a triple-zeta basis, and MP2 in a quadruple-zeta one, in the DFT code, 2 runs (20 to 23 atoms): 38 to 63 s each on one H200.", "CCSD(T) in a triple-zeta basis, and MP2 in a quadruple-zeta one, in the DFT code (3 atoms): 3 s on 4 vCPUs (AMD EPYC).", "CCSD(T) in a triple-zeta basis, and MP2 in a quadruple-zeta one, in the DFT code, 2 runs (9 to 14 atoms): 27 to 126 s each on 16 vCPUs (AMD EPYC).", "search for the saddle point, with the learned potential OrbMol-v2 (23 atoms): 669 s on 4 vCPUs (AMD EPYC).", "PBE0-D3(BJ) saddle search and vibrations, in the DFT code (23 atoms): 473 s on 16 vCPUs (AMD EPYC).", "single points in four functionals, with PBE0's charges and bond orders, in the DFT code (23 atoms): 954 s on 16 vCPUs (AMD EPYC)."]}